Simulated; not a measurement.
{"formula": "Y8Ge3SeS4", "space_group": "R-3m", "property": "optical response and colour of a metal", "method": {"name": "r²SCAN", "program": "dft", "known_error": "In our tests on 21 metals, its reflectance near 633 nm missed the measured one by 4 percentage points in the median, but by 19 to 28 in copper, TiN and AuAl₂, and in an earlier test by 38 in VN."}, "notes": ["The spectrum is that of independent particles, without local fields or spin–orbit coupling. The free electrons' damping isn't calculated, but taken as 0.1 eV. The transitions between bands are smeared by 0.1 eV, and their lifetimes, which would smooth peaks and dips, are left out.", "A reflectance is a flat surface's at normal incidence, and the colour is that of its mirror reflection in daylight. They and ε are means over polarisations. The film is free-standing and has that mean ε, and the sunlight is AM1.5G. The sphere is far smaller than the wavelength, and a value for a range is a mean over photon energy.", "The lowest plasmon is taken as the first energy at which ε₁ rises through zero with an ε₂ under 2, or under 5 if that zero is sharp. The strongest peak of energy loss can lie far higher. Over 8 eV ε₁ often grazes zero, so the plasmon can be many eV wide, and another zero could have counted. Its energy hasn't been tested against measurement."], "values": {"unscreened_plasma_energy_of_free_electrons_eV": 3.64, "polarisation_of_plasmon_and_onset": "none, as they are those of the mean ε", "lowest_plasmon_eV": 16.52, "interband_onset_eV": null, "reflectance_percent": {"450 nm": 31, "550 nm": 32, "633 nm": 34, "650 nm": 34}, "permittivity_at_633_nm": {"ε1": 5.0, "ε2": 8.8}, "interband_ε2": {"0.5 eV": 8.1, "0.75 eV": 3.6, "1 eV": 6.0, "1.25 eV": 6.3, "1.5 eV": 7.4, "2 eV": 8.6, "3 eV": 7.8, "5 eV": 6.5}, "colour_CIELAB": {"L*": 64, "a*": 1, "b*": 2, "C*": 2}, "sunlight_absorbed_by_an_opaque_piece_percent": 62, "daylight_through_a_10_nm_film_percent": 46, "width_of_hyperbolic_range_eV": 0.0, "absorption_of_a_small_sphere_in_water_um2_per_um3": {"400 to 700 nm": 16, "700 to 1350 nm": 11}, "mean_interband_ε2_from_800_to_2500_nm": 5.7}, "structure": {"cell": {"a": 8.102, "c": 19.711}, "sites": [["Y", "6c", 0, 0, 0.249], ["Y", "18h", 0.1629, 0.8371, 0.0838], ["Ge", "9d", 0.5, 0, 0.5], ["Se", "3b", 0, 0, 0.5], ["S", "3a", 0, 0, 0], ["S", "9e", 0.5, 0, 0]], "relaxed_in": "r²SCAN", "starting_structure": "a calculated one from the Alexandria database"}, "ground_state": {"method": "r²SCAN", "program": "dft", "energy_above_hull_meV_per_atom": 20, "magnetic_order": "none"}, "notes_on_the_results": {"notes": ["The free electrons' plasma energy is 3.64 eV (3.6 across c and 3.7 along c). The mean ε₁ first rises through zero at 1.03 eV, but with an ε₂ of 7.5 that is too damped to count as a plasmon. The lowest zero that is sharp, or has little loss, is the plasmon at 16.52 eV.", "Up to 8 eV, the mean ε₂ of the transitions between bands has local peaks of 8.6 at 1.9 eV and 7.5 at 6.1 eV. It is already over 1 at 0.3 eV, the lowest energy that is looked at, so no onset is given. A clear window, in which it stays under 1 just above the plasmon, is looked for only where the plasmon lies under 5 eV.", "At 633 nm, depending on the polarisation, it reflects 32% across c and 37% along c, a contrast of 4 points by the unrounded values.", "Between 0.5 and 5 eV, a small sphere of it in water absorbs with its most prominent peak at 0.94 eV, where its cross-section for each volume is 17 μm² per μm³ and ε is −3.5 + 3.4i for the polarisation that absorbs most. By 5 eV that cross-section has risen further, to 40. The sphere's plasmon needs ε₁ near −3.5 and a small ε₂.", "From 6.97 eV to 7.44 eV, ε₁ is negative for one polarisation and positive for another. But to count as hyperbolic it has to be larger in size than ε₂ in both, and no such range is 0.05 eV wide. Within that stretch it comes nearest at 7.17 eV, where ε is −0.52 + 6.7i across c and 0.50 + 6.6i along c."]}, "run_times": {"this_property": ["r²SCAN single point with independent-particle optics (16 atoms, 243 k-points, 232 bands, k·p interpolation between the k-points): 56 s on 16 vCPUs (AMD EPYC)."]}}